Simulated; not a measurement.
{"formula": "Cu2InAlSe3S", "space_group": "P1", "property": "infrared spectrum", "method": {"name": "r²SCAN, from the harmonic vibrations at Γ and the Born charges", "program": "dft", "known_error": "In our tests of r²SCAN on 200 measured infrared and Raman lines of 41 crystals, half of the frequencies were within 1.6% and nine in ten within 7%, soft ones worst, but no intensity was compared with a measurement."}, "notes": ["By symmetry, the optical modes are 21A, seen in both Raman and infrared spectra.", "Only a few kinds of bond are examined in naming a mode's motion, so it may also stretch others.", "The lines are at their harmonic, transverse frequencies. Stability away from Γ wasn't calculated. Intensities are areas, averaged over directions and for a mole of the formula as it's written. A relative one has the largest as 100. Only the main shares of the kinetic energy are given.", "The remaining notes are on the crystal's structure and ground state.", "r²SCAN puts Cu's and Ag's filled d levels too high, so such a compound's gap is typically 0.6 to 1.1 eV too narrow, and can close."], "values": {"infrared_active_lines": 21, "strongest_line_cm-1": 403, "its_intensity_km_per_mol": 440, "total_intensity_km_per_mol": 1744, "highest_polar_longitudinal_frequency_cm-1": 423, "lines": [{"frequency_cm-1": 62, "symmetry": "A", "relative_intensity": 0, "raman_active": true, "kinetic_energy": "Cu 55%, Se 28%"}, {"frequency_cm-1": 65, "symmetry": "A", "relative_intensity": 0, "raman_active": true, "kinetic_energy": "Cu 55%, Se 25%"}, {"frequency_cm-1": 78, "symmetry": "A", "relative_intensity": 2, "raman_active": true, "kinetic_energy": "Cu 38%, In 37%, Se 20%"}, {"frequency_cm-1": 90, "symmetry": "A", "relative_intensity": 0, "raman_active": true, "kinetic_energy": "Cu 34%, Se 33%, In 24%"}, {"frequency_cm-1": 93, "symmetry": "A", "relative_intensity": 0, "raman_active": true, "kinetic_energy": "Cu 52%, Se 24%, In 15%"}, {"frequency_cm-1": 98, "symmetry": "A", "relative_intensity": 2, "raman_active": true, "kinetic_energy": "Cu 48%, Se 17%, In 16%"}, {"frequency_cm-1": 141, "symmetry": "A", "relative_intensity": 8, "raman_active": true, "kinetic_energy": "Cu 62%, Se 28%"}, {"frequency_cm-1": 148, "symmetry": "A", "relative_intensity": 7, "raman_active": true, "kinetic_energy": "Cu 53%, Se 35%"}, {"frequency_cm-1": 169, "symmetry": "A", "relative_intensity": 20, "raman_active": true, "kinetic_energy": "Se 45%, Cu 41%"}, {"frequency_cm-1": 177, "symmetry": "A", "relative_intensity": 6, "raman_active": true, "kinetic_energy": "Se 70%, Cu 29%"}, {"frequency_cm-1": 178, "symmetry": "A", "relative_intensity": 5, "raman_active": true, "kinetic_energy": "Se 80%, Cu 18%"}, {"frequency_cm-1": 179, "symmetry": "A", "relative_intensity": 2, "raman_active": true, "kinetic_energy": "Se 75%, Cu 21%"}, {"frequency_cm-1": 195, "symmetry": "A", "relative_intensity": 4, "raman_active": true, "kinetic_energy": "Se 78%"}, {"frequency_cm-1": 214, "symmetry": "A", "relative_intensity": 24, "raman_active": true, "kinetic_energy": "Se 64%, In 35%"}, {"frequency_cm-1": 217, "symmetry": "A", "relative_intensity": 26, "raman_active": true, "kinetic_energy": "Se 67%, In 29%"}, {"frequency_cm-1": 239, "symmetry": "A", "relative_intensity": 3, "raman_active": true, "kinetic_energy": "S 39%, Se 37%, Al 19%"}, {"frequency_cm-1": 276, "symmetry": "A", "relative_intensity": 6, "raman_active": true, "kinetic_energy": "S 83%", "motion": "stretches Cu–S"}, {"frequency_cm-1": 300, "symmetry": "A", "relative_intensity": 32, "raman_active": true, "kinetic_energy": "S 84%"}, {"frequency_cm-1": 338, "symmetry": "A", "relative_intensity": 75, "raman_active": true, "kinetic_energy": "Al 82%, Se 17%"}, {"frequency_cm-1": 350, "symmetry": "A", "relative_intensity": 75, "raman_active": true, "kinetic_energy": "Al 82%, Se 16%"}, {"frequency_cm-1": 403, "symmetry": "A", "relative_intensity": 100, "raman_active": true, "kinetic_energy": "Al 57%, S 42%", "motion": "stretches Al–S"}]}, "structure": {"cell": {"a": 5.62, "b": 5.626, "c": 6.855, "alpha": 113.94, "beta": 113.94, "gamma": 90.16}, "sites": [["Cu", "1a", 0, 0, 0], ["Cu", "1a", 0.2374, 0.7029, 0.472], ["In", "1a", 0.7251, 0.2295, 0.4848], ["Al", "1a", 0.4758, 0.473, 0.9921], ["Se", "1a", 0.1289, 0.624, 0.7517], ["Se", "1a", 0.5946, 0.0918, 0.7514], ["Se", "1a", 0.8626, 0.8275, 0.2236], ["S", "1a", 0.3441, 0.3604, 0.2231]], "relaxed_in": "r²SCAN", "starting_structure": "a calculated one from the Open Quantum Materials Database"}, "ground_state": {"method": "r²SCAN", "program": "dft", "energy_above_hull_meV_per_atom": 24, "magnetic_order": "none"}, "notes_on_the_results": {"notes": ["The Born charges, as means over directions and each element's atoms, are 0.88 for Cu, 2.89 for In, 2.52 for Al, −1.74 for Se and −1.96 for S. A line's dipole needn't follow from the mean Born charges, since their principal values run from −2.52 to −1.16 for Se and from −2.87 to −1.26 for S."]}, "run_times": {"this_property": ["r²SCAN DFPT Γ-point phonons, permittivity and Born charges with their ground state (8 atoms, 150 k-points, further k-points of its own for the field's response): 2.6 min on 16 vCPUs (AMD EPYC)."]}}